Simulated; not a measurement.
{"material": "amorphous Si₅₃Zn₃₆Zr₁₁ oxide", "family": "silicate glasses and oxynitrides", "design": {"base": "Si", "second": "Zn", "second_percent": 36, "third": "Zr", "third_percent": 11, "fourth": null, "fourth_percent": 0, "nitrogen": 0}, "nominal_atomic_percent": {"O": 62.12, "Si": 20.08, "Zn": 13.64, "Zr": 4.17}, "method": "One cell of this glass, which learned potentials quenched from the melt and DFT then relaxed. One cell's values scatter about the glass's. Springs kept the hot anions from pairing. So fast a quench leaves more disorder than a real glass has, and the composition may really crystallise or unmix. VASP then calculated the cells in r²SCAN+rVV10 at one k-point, without spin. A cell counts as relaxed if no force is over 0.15 eV/Å. A learned potential proposes how the ions follow a strain or a field, and directions in which it slides are pinned. That can leave one cell's modulus a fifth too high. The moduli are Voigt's averages, an upper bound. Neighbours are counted within 1.32 times the cation's usual distance to its three nearest anions, and their means are over the cations. The mean bond length averages each kind of bond's median. The formation energy is from the elements' crystals and molecules, whose runs had their own cutoff and k-meshes, with no correction. The electrons' responses are plain r²SCAN's. The spectrum is of independent electrons on a finer mesh, with the empty bands raised by HSE06's shift. Tauc's line is fitted where α is 30,000 to 200,000 per cm, and no gap is given where it ends well below the cells' lowest transitions. The index is at 633 nm, from ε∞ in a finite field, with that spectrum's dispersion.", "check_against_measurements": {"summary": "Against measurements on dense films and bulk glasses of oxides and oxynitrides, this method's mean error, and its root-mean-square error in a change, were: density 1% low and 5% (45 cases); Young's modulus 18% low and 21% (29 cases); index 1% high and 3% (34 cases); dielectric constant κ 3% low and 37% (76 cases); Tauc gap 13% low and 23% (31 cases, and 1 with no value). Over amorphous materials of all sorts, they were 1% high and 2% for 50 bond lengths, and 1% high and 13% for 53 coordination numbers. No formation energy or thermal conductivity was compared.", "properties": {"density": {"bar": "met", "least_change_taken_as_resolved": "12%"}, "Young's modulus": {"bar": "missed, with an error in a change of 21% (23% among films), against a bar of 11% and 64% for predicting no change", "least_change_taken_as_resolved": "26%"}, "refractive index": {"bar": "missed, with an error in a change of 4.1% among films, against a bar of 3.5% and 19% for predicting no change", "least_change_taken_as_resolved": "7%"}, "dielectric constant κ": {"bar": "missed, with an error in a change of 37% (45% among films), against a bar of 15% and 90% for predicting no change", "least_change_taken_as_resolved": "57%"}, "Tauc gap": {"bar": "missed, with an error in a change of 23%, against a bar of 9% and 39% for predicting no change", "least_change_taken_as_resolved": "26%"}, "mean bond length": {"bar": "missed, with an error in a change of 2.7% among films, against a bar of 2% and 22% for predicting no change", "least_change_taken_as_resolved": "4%"}, "mean coordination number": {"bar": "missed, with an error in a change of 13% (15% among films), against a bar of 10% and 69% for predicting no change", "least_change_taken_as_resolved": "17%"}}}, "atoms_in_the_cell": {"O": 62, "Si": 20, "Zn": 14, "Zr": 4}, "density_g_per_cm3": 3.464, "youngs_modulus_gpa": 68.617, "mean_coordination": 4.184, "mean_bond_length_angstrom": 1.825, "formation_energy_ev_per_atom": -2.621, "bulk_modulus_gpa": 46.338, "shear_modulus_gpa": 27.377, "failures": [], "structure_from_the_learned_potential": {"cubic_cell_side_angstrom": 11.146, "positions_angstrom": {"O": [[10.831, 6.996, 5.383], [5.297, 9.608, 7.694], [9.07, 8.97, 6.196], [0.222, 9.548, 5.051], [4.423, 10.307, 2.322], [8.547, 3.961, 0.989], [1.157, 2.697, 11.084], [1.036, 2.1, 5.177], [0.566, 1.335, 9.116], [8.129, 0.275, 6.047], [2.728, 9.397, 4.247], [5.954, 11.143, 9.841], [9.627, 2.835, 4.784], [10.14, 5.466, 2.499], [2.834, 5.685, 4.021], [9.499, 7.514, 9.415], [5.484, 4.584, 8.411], [5.989, 1.033, 7.28], [10.877, 5.878, 7.79], [1.617, 3.395, 2.922], [5.878, 5.226, 10.872], [4.681, 5.229, 5.964], [1.671, 0.073, 7.166], [7.012, 2.972, 10.174], [0.104, 8.367, 7.471], [3.851, 0.532, 8.7], [2.023, 6.183, 6.657], [4.326, 7.196, 8.125], [10.243, 10.981, 7.497], [6.815, 8.043, 10.184], [0.991, 7.477, 9.75], [4.394, 2.969, 10.175], [1.809, 10.72, 1.984], [4.687, 8.235, 5.556], [7.641, 6.29, 1.684], [7.99, 9.926, 8.336], [2.779, 5.235, 9.742], [0.22, 9.046, 0.608], [10.635, 3.029, 7.231], [3.966, 6.908, 0.226], [5.214, 4.758, 3.388], [3.419, 3.282, 4.874], [8.152, 4.537, 6.257], [8.683, 4.843, 9.526], [6.991, 2.453, 5.182], [0.352, 4.607, 5.311], [10.153, 10.14, 2.489], [2.678, 3.411, 7.777], [2.776, 9.197, 10.951], [10.594, 0.457, 0.266], [4.703, 7.502, 2.59], [1.24, 7.482, 2.938], [8.775, 9.523, 0.298], [3.596, 1.346, 1.11], [0.758, 9.987, 9.395], [9.681, 2.549, 10.284], [7.96, 4.389, 3.553], [6.669, 7.298, 7.119], [2.947, 1.116, 3.644], [3.673, 4.623, 1.139], [1.442, 5.732, 0.876], [5.734, 0.155, 4.803]], "Si": [[5.229, 8.106, 7.066], [10.918, 7.308, 8.697], [8.611, 5.036, 2.206], [3.234, 0.261, 2.263], [5.326, 11.109, 8.316], [8.165, 3.548, 4.938], [2.227, 2.48, 4.129], [10.591, 8.492, 5.98], [6.672, 0.954, 5.773], [5.693, 3.914, 9.904], [10.951, 3.063, 5.69], [0.493, 5.897, 6.296], [11.058, 1.761, 10.556], [8.483, 3.622, 10.545], [2.883, 5.685, 0.154], [10.146, 10.156, 0.882], [4.075, 4.732, 4.527], [0.482, 11.096, 8.284], [1.297, 8.93, 10.493], [8.811, 10.378, 7.043]], "Zn": [[7.889, 7.928, 8.439], [5.272, 6.981, 9.865], [3.413, 7.524, 4.168], [2.801, 1.594, 7.541], [9.413, 4.281, 7.903], [2.415, 3.255, 9.7], [2.609, 2.988, 1.281], [7.401, 10.021, 10.23], [4.779, 9.835, 4.265], [4.527, 1.072, 10.608], [3.862, 8.721, 1.273], [6.518, 5.324, 6.86], [8.307, 7.481, 0.141], [2.024, 10.156, 5.739]], "Zr": [[3.478, 5.267, 7.708], [5.391, 5.849, 1.733], [0.801, 9.386, 3.02], [0.956, 5.539, 2.792]]}}, "structure_relaxed_by_dft": {"cubic_cell_side_angstrom": 11.075, "positions_angstrom": {"O": [[10.624, 6.954, 5.375], [5.316, 9.559, 7.641], [8.966, 9.051, 6.093], [0.264, 9.468, 5.033], [4.501, 10.233, 2.297], [8.404, 3.864, 0.995], [1.093, 2.754, 11.053], [1.002, 2.064, 5.148], [0.621, 1.386, 9.078], [8.03, 0.443, 6.189], [2.755, 9.303, 4.201], [5.948, 0.039, 9.782], [9.526, 2.78, 4.765], [10.076, 5.361, 2.438], [2.833, 5.586, 3.951], [9.455, 7.418, 9.443], [5.398, 4.531, 8.314], [5.734, 1.088, 7.198], [10.836, 5.821, 7.765], [1.619, 3.315, 2.901], [5.799, 5.178, 10.775], [4.659, 5.201, 5.887], [1.736, 0.134, 7.083], [6.902, 2.913, 10.072], [11.066, 8.331, 7.449], [3.764, 0.462, 8.735], [1.989, 6.224, 6.527], [4.3, 7.164, 8.063], [10.238, 10.987, 7.413], [6.768, 8.002, 10.163], [1.044, 7.457, 9.657], [4.276, 2.938, 10.084], [1.881, 10.582, 1.94], [4.719, 8.144, 5.503], [7.595, 6.238, 1.656], [8.037, 9.877, 8.359], [2.749, 5.219, 9.638], [0.256, 8.993, 0.584], [10.561, 3.002, 7.209], [3.937, 6.88, 0.226], [5.199, 4.639, 3.315], [3.422, 3.199, 4.855], [8.112, 4.519, 6.236], [8.572, 4.817, 9.486], [6.854, 2.494, 5.154], [0.32, 4.576, 5.264], [10.14, 10.087, 2.509], [2.621, 3.414, 7.651], [2.828, 9.188, 10.828], [10.545, 0.463, 0.278], [4.705, 7.457, 2.598], [1.201, 7.367, 2.977], [8.727, 9.457, 0.352], [3.636, 1.348, 1.173], [0.782, 9.968, 9.301], [9.569, 2.505, 10.189], [7.889, 4.382, 3.549], [6.673, 7.248, 7.109], [2.922, 1.022, 3.685], [3.6, 4.617, 1.134], [1.382, 5.746, 0.812], [5.769, 0.093, 4.753]], "Si": [[5.237, 8.056, 7.022], [10.851, 7.249, 8.67], [8.535, 4.969, 2.182], [3.278, 0.22, 2.287], [5.249, 11.041, 8.294], [8.084, 3.531, 4.919], [2.211, 2.409, 4.121], [10.462, 8.474, 5.94], [6.563, 0.997, 5.757], [5.589, 3.868, 9.808], [10.857, 3.03, 5.662], [0.448, 5.883, 6.233], [10.972, 1.774, 10.501], [8.364, 3.567, 10.471], [2.834, 5.675, 0.121], [10.108, 10.093, 0.9], [4.073, 4.643, 4.466], [0.55, 0.023, 8.201], [1.339, 8.917, 10.393], [8.777, 10.399, 7.044]], "Zn": [[7.868, 7.893, 8.442], [5.242, 6.947, 9.795], [3.372, 7.426, 4.18], [2.959, 1.615, 7.466], [9.344, 4.252, 7.883], [2.279, 3.247, 9.568], [2.616, 2.952, 1.242], [7.356, 9.966, 10.224], [4.875, 9.662, 4.187], [4.49, 1.054, 10.583], [3.894, 8.68, 1.233], [6.472, 5.287, 6.815], [8.297, 7.41, 0.157], [2.058, 10.109, 5.679]], "Zr": [[3.42, 5.264, 7.609], [5.359, 5.806, 1.715], [0.84, 9.288, 3.008], [0.962, 5.432, 2.729]]}}, "run_times": ["melt and quench on the learned potential PET-MAD-S 1.6 (with VASP's single points, to correct its pressure), 6 runs (98 to 101 atoms): 6,287 to 7,680 s each on 4 vCPUs (AMD EPYC).", "r²SCAN+rVV10 relaxation in VASP, 6 runs (98 to 101 atoms): 493 to 2,984 s each on 16 vCPUs (AMD EPYC, Intel Xeon).", "r²SCAN response to a field in VASP, 4 runs (98 to 100 atoms): 1,635 to 2,192 s each on 16 vCPUs (AMD EPYC).", "r²SCAN+rVV10 force constants in VASP, 4 runs (98 to 100 atoms): 1,122 to 2,279 s each on 16 vCPUs (AMD EPYC, Intel Xeon).", "r²SCAN+rVV10 elastic constants in VASP, 6 runs (98 to 101 atoms): 1,649 to 3,180 s each on 16 vCPUs (AMD EPYC, Intel Xeon).", "HSE06 levels in VASP, 4 runs (98 to 100 atoms): 126 to 247 s each on 16 vCPUs (AMD EPYC, Intel Xeon).", "r²SCAN optical spectrum in VASP, 4 runs (98 to 100 atoms): 608 to 744 s each on 16 vCPUs (AMD EPYC)."]}